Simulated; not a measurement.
{"formula": "HgF2", "space_group": "Fm-3m", "property": "Seebeck coefficient against doping and temperature", "of": {"carriers": "electrons"}, "method": {"name": "Boltzmann equation at a constant relaxation time, on r²SCAN's bands with spin–orbit coupling", "program": "The DFT code and BoltzTraP2 26.3.1", "known_error": "In our only tests with gaps over 1 eV in r²SCAN, on three oxides and TiCoSb, whose gaps reach 2.2 eV, it fell short of all 14 measured coefficients, typically by a third."}, "notes": ["BoltzTraP2 interpolated the bands from 61 k-points that symmetry leaves distinct, and misses further points near the edges by about 1 meV.", "Each mass is that of one parabolic band with as many electrons and the same conductivity or Seebeck coefficient. Those are of the electrons alone, and count the undoped crystal's own among them.", "While one sign of carrier conducts, the coefficient depends on how the relaxation time changes with energy, and not on its length. The second set of values has scattering in proportion to the density of states, which in doped crystals missed measurements by more, nearly always falling short, and sometimes had the wrong sign.", "The highest power factor is sought among the dopings of 10¹⁷ to 10²¹ per cm³ that give the coefficient the carriers' own sign, and leave the Fermi level within 0.5 eV of the gap.", "Doping only moves the Fermi level in the static crystal's bands, which is crude at 10²¹ per cm³. Phonon drag and polarons are left out, and whether the crystal can be so doped or so heated isn't calculated.", "The remaining notes are on the crystal's structure and ground state.", "The gap of a halide in r²SCAN is typically 25 to 35% too narrow, by our tests.", "With spin–orbit coupling a gap in r²SCAN is usually too narrow, so it needn't be nearer the real one than the gap without."], "caution": "Some of these results are doubtful; see the notes after them.", "structure": {"cell": {"a": 5.547}, "sites": [["Hg", "4a", 0, 0, 0], ["F", "8c", 0.25, 0.25, 0.25]], "relaxed_in": "r²SCAN", "starting_structure": "a measured one from the Crystallography Open Database"}, "values": {"net_doping_per_cm3": [1e+18, 1e+19, 1e+20, 1e+21], "seebeck_coefficient_microvolt_per_K": {"300 K": [-346, -162, -45, null], "600 K": [-436, -243, -87, null], "900 K": [-485, -295, -123, null]}, "seebeck_coefficient_with_scattering_by_density_of_states_microvolt_per_K": {"300 K": [-297, -123, -26, null], "600 K": [-387, -197, -55, null], "900 K": [-436, -245, -82, null]}, "conductivity_over_relaxation_time_1e18_per_ohm_m_s": {"300 K": [0.087, 0.86, 8.0, null], "600 K": [0.084, 0.84, 7.9, null], "900 K": [0.084, 0.81, 7.7, null]}, "undoped_seebeck_coefficient_microvolt_per_K": {"600 K": -763, "900 K": -533}, "undoped_seebeck_coefficient_with_scattering_by_density_of_states_microvolt_per_K": {"600 K": -904, "900 K": -591}, "undoped_conductivity_over_relaxation_time_1e18_per_ohm_m_s": {"600 K": 0.00021, "900 K": 0.014}, "undoped_carriers_of_each_sign_per_cm3": {"600 K": 2200000000000000.0, "900 K": 1.6e+17}, "fermi_level_above_the_conduction_band_bottom_eV": {"300 K": [-0.04, 0.04, 0.23, null], "600 K": [-0.13, 0.0, 0.22, null], "900 K": [-0.25, -0.06, 0.21, null]}, "conductivity_mass_in_electron_masses": {"300 K": [0.32, 0.33, 0.35, null], "600 K": [0.33, 0.34, 0.36, null], "900 K": [0.34, 0.35, 0.37, null]}, "seebeck_mass_in_electron_masses": {"300 K": [0.32, 0.32, 0.33, null], "600 K": [0.32, 0.32, 0.33, null], "900 K": [0.32, 0.33, 0.33, null]}, "highest_power_factor_over_relaxation_time_1e10_W_per_m_K2_s": {"300 K": 2.3, "600 K": 6.4, "900 K": 12}, "doping_at_that_power_factor_per_cm3": {"300 K": 2e+19, "600 K": 4e+19, "900 K": 8e+19}, "seebeck_coefficient_at_that_power_factor_microvolt_per_K": {"300 K": -131, "600 K": -133, "900 K": -135}, "gap_of_these_bands_eV": 1.07}, "ground_state": {"method": "r²SCAN", "program": "dft", "energy_above_hull_meV_per_atom": 0, "magnetic_order": "none"}, "notes_on_the_results": {"notes": ["The bands have a gap of 1.07 eV, against a gap of 1.50 eV without spin–orbit coupling.", "Within 0.3 eV of their bottom, the conduction bands have minima at Γ (one valley).", "The undoped values hang on the gap, and the coefficient above all on the assumption that electrons and holes have the same relaxation time. At 600 K they hold only for a perfect crystal, since a real one's defects can outnumber so few carriers. At 600 K the coefficient can be tens of μV/K off, since the sums count no state over 18 kT from the Fermi level. At 300 K the gap is too wide for the sums to give them.", "A null Seebeck coefficient at one doping is where the Fermi level would lie over 0.5 eV beyond the gap, which wasn't calculated."]}, "run_times": {"this_property": ["r²SCAN+SOC single point with band energies, 3 runs (3 atoms, 6×6×6 k-mesh): from 4 s (bands at 32 k-points) to 6 s (bands at 45 k-points) on 4 vCPUs (AMD EPYC), summing to 15 s.", "BoltzTraP2, band interpolation and Boltzmann transport (3 atoms, 4 bands, 61 irreducible k-points): 9 s on 4 vCPUs (AMD EPYC).", "BoltzTraP2, band interpolation and search for valleys (3 atoms, 4 bands, 61 irreducible k-points): 4 s on 4 vCPUs (AMD EPYC).", "Together these used 1.9 vCPU-minutes."]}}